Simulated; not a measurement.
{"title": "Bi dissolved in Pd₂Si", "series": ["Bi in silicides, on a metal's site", "Bi in silicides, on a non-metal's site", "Guests in Pd₂Si, on the Pd site", "Guests in Pd₂Si, on the Si site"], "method": "Plane-wave PAW DFT in our DFT code, in a neutral periodic cell of the ideal crystal, of fixed size, at 0 K, with no zero-point energy or spin–orbit coupling. The learned potential PET-OMat-S 1.0 proposed starting structures, and gives none of the values. r²SCAN relaxed them with quicker settings: a 2×2×2 k-mesh, a smearing of 0.2 eV, coarser grids, larger cores for a host's late metals, and plane waves that fade out around 390 eV. r²SCAN's energies are single points at those structures, on a 6×6×5 mesh (interpolated from a coarser one) with that cutoff at 390 eV and a search for lower electronic and magnetic states, and are extrapolated from a smearing of 0.1 eV to none. PBEsol, RPBE and optB86b-vdW gave single points on the coarse mesh, with spin only where r²SCAN has moments and with those structures stretched to each one's own lattice, and take r²SCAN's correction for the mesh.", "definitions": "A solution energy is that of putting one guest atom in the crystal, and is positive where that costs energy. The guest comes from rhombohedral Bi. A removed host atom goes to a reservoir at either of two limits. Each is where the host meets that pure element (face-centred cubic Pd; diamond-cubic Si) or, if that comes first, where the other element's vacancies cost nothing. Each method has its own limits, which are named as in r²SCAN. These are outer bounds, which ignore antisites, the host's other compounds and any that the guest would form. A relaxation volume is by how much the defect would swell the crystal at a fixed shape (which the bulk modulus also assumes), from the cell's pressure. The strain energy is roughly what that swelling would take off the solution energy, and hasn't been taken off. A route's highest saddle includes the making of any vacancy, and so is its activation energy in equilibrium, along its easiest direction. Routes and sites that aren't listed aren't compared, and may be lower.", "known_errors": "These solution energies haven't been checked against measurements. In compounds, activation energies were on average 51% off the measured ones, and 9 of 10 were too high. That misses our mark for the values. In tests, a final mesh 1.6 times as dense moved 9 solution energies by 0.03 eV on average (0.9% of their size, and 0.06 eV at most). Cells of twice the size moved 15 solution energies by 0.05 eV on average (1.4% of their size, and 0.19 eV at most). VASP in our DFT code's place moved 9 solution energies by 0.01 eV on average (0.3% of their size, and 0.03 eV at most).", "doubts": ["Some of these results are doubtful; see the notes after them."], "host": {"name": "Pd₂Si", "structure": "Fe₂P type", "space_group": "P-62m (189)", "r²SCAN lattice constants, Å": [6.468, 6.468, 3.505], "r²SCAN bulk modulus, GPa": 194, "supercell": "108 sites, at least 11.2 Å from their images", "formation energy, eV per atom": {"r²SCAN": -0.69, "PBEsol": -0.76, "RPBE": -0.66, "optB86b-vdW": -0.67}, "r²SCAN mean Bader charges, e": {"Pd": -0.39, "Si": 0.78}, "r²SCAN chemical potentials, in eV from the pure elements'": {"Pd-rich": {"Pd": 0.0, "Si": -2.08}, "Si-rich": {"Pd": -1.04, "Si": 0.0}}}, "sites": {"on the Pd site": {"solution energy, eV": {"against pure Pd": {"r²SCAN": 2.43, "PBEsol": 2.49, "RPBE": 2.14, "optB86b-vdW": 2.37}, "Pd-rich": {"r²SCAN": 2.43, "PBEsol": 2.49, "RPBE": 2.14, "optB86b-vdW": 2.37}, "Si-rich": {"r²SCAN": 1.4, "PBEsol": 1.34, "RPBE": 1.15, "optB86b-vdW": 1.36}}, "agreement": "r²SCAN, PBEsol, RPBE and optB86b-vdW put its value against pure Pd from 2.14 to 2.49 eV, a spread of 14% of r²SCAN's value.", "in r²SCAN": {"guest's nearest atoms' distances, Å": {"Pd": [2.71, 2.77, 2.81, 2.81, 2.82, 2.82, 3.35, 3.35], "Si": [3.0, 3.0, 3.31]}, "guest's Bader charge, e": 0.57, "guest's Bader volume, Å³": 20.7, "guest's moment, μB": 0.0, "relaxation volume, Å³": 19.3, "those distances in the perfect crystal, Å": {"Si": [2.55, 2.65, 2.65, 2.65, 2.65], "Pd": [2.82, 2.82, 2.85, 2.85, 2.85, 2.85]}, "guest's distance from the site, Å": 1.36, "largest move of a host atom, Å": 1.18, "strain energy of the fixed cell, eV": 0.15, "atoms around the guest (x y z from it, Å)": "Pd -1.41 2.32 0.00; Pd 2.54 1.09 0.00; Pd 1.73 -1.20 1.85; Pd 1.73 -1.20 -1.85; Pd -2.11 0.21 -1.85; Pd -2.11 0.21 1.85; Si 0.22 0.61 -2.93; Si 0.22 0.61 2.93; Si -3.08 -1.21 0.00; Pd 0.96 2.67 1.77; Pd 0.96 2.67 -1.77", "each Wyckoff site's energy over the lowest, with the quicker settings, eV": [["3f", 1.79], ["3g", 0.0]]}}, "on the Si site": {"solution energy, eV": {"against pure Si": {"r²SCAN": 1.68, "PBEsol": 1.91, "RPBE": 1.63, "optB86b-vdW": 1.69}, "Pd-rich": {"r²SCAN": -0.4, "PBEsol": -0.39, "RPBE": -0.36, "optB86b-vdW": -0.33}, "Si-rich": {"r²SCAN": 1.68, "PBEsol": 1.91, "RPBE": 1.63, "optB86b-vdW": 1.69}}, "agreement": "r²SCAN, PBEsol, RPBE and optB86b-vdW put its value against pure Si from 1.63 to 1.91 eV, a spread of 17% of r²SCAN's value.", "in r²SCAN": {"guest's nearest atoms' distances, Å": {"Pd": [2.61, 2.61, 2.61, 2.84, 2.85, 2.85, 2.85, 2.85, 2.85]}, "guest's Bader charge, e": 0.55, "guest's Bader volume, Å³": 18.9, "guest's moment, μB": 0.0, "relaxation volume, Å³": 15.3, "those distances in the perfect crystal, Å": {"Pd": [2.41, 2.41, 2.41, 2.65, 2.65, 2.65, 2.65, 2.65, 2.65]}, "guest's distance from the site, Å": 0.0, "largest move of a host atom, Å": 0.24, "strain energy of the fixed cell, eV": 0.09, "atoms around the guest (x y z from it, Å)": "Pd 1.64 -2.03 0.00; Pd -2.58 -0.41 0.00; Pd 0.94 2.44 0.00; Pd -1.45 1.67 1.79; Pd -1.45 1.66 -1.80; Pd -0.72 -2.10 1.79; Pd 2.17 0.42 1.79; Pd 2.17 0.42 -1.79; Pd -0.72 -2.09 -1.80", "each Wyckoff site's energy over the lowest, with the quicker settings, eV": [["2c", 0.0], ["1b", 1.32]]}}}, "compared": {"Pd-rich": {"lowest of these sites": {"r²SCAN": "Si site", "PBEsol": "Si site", "RPBE": "Si site", "optB86b-vdW": "Si site"}, "each route's highest saddle over the guest on its lowest site, eV": {"by Pd vacancies": {"r²SCAN": 5.2, "PBEsol": 5.49, "RPBE": 4.68, "optB86b-vdW": 5.11}}}, "Si-rich": {"lowest of these sites": {"r²SCAN": "Pd site", "PBEsol": "Pd site", "RPBE": "Pd site", "optB86b-vdW": "Pd site"}, "each route's highest saddle over the guest on its lowest site, eV": {"by Pd vacancies": {"r²SCAN": 1.33, "PBEsol": 1.46, "RPBE": 1.19, "optB86b-vdW": 1.4}}}}, "notes_on_the_results": {"doubts": ["The route by Pd vacancies has doubts, which its own record lists."]}, "run_times": ["r²SCAN relaxation of the perfect supercell, in our DFT code (108 atoms): 83 s on 16 vCPUs (AMD EPYC).", "r²SCAN single points at the full cutoff, on the fine mesh with a search for lower electronic states, and on the coarse mesh, in our DFT code, 3 runs (108 atoms): 28 to 30 s each on one H100.", "single points in PBEsol, RPBE, optB86b-vdW, in our DFT code, 3 runs (108 atoms): 11 to 12 s each on one H100.", "relaxations of a reference crystal or molecule in each functional, in our DFT code, 8 runs (1 to 9 atoms): 5 to 50 s each on 8 vCPUs (AMD EPYC, Intel Xeon, Intel Xeon 6975P-C).", "a search for single sites' forms with the learned potential PET-OMat-S 1.0, which only proposes structures, 2 runs (108 atoms): 93 to 129 s each on 4 vCPUs (Intel Xeon).", "r²SCAN relaxations of one site, in our DFT code, 2 runs (108 atoms): 321 to 440 s each on 8 vCPUs (AMD EPYC 9755)."]}